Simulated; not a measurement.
{"material": "amorphous SiO₂/largely crystalline HfO₂ with an oxide layer of Ca", "family": "dipole layers between amorphous silica and largely crystalline hafnia", "design": {"dopant": "Ca", "codopant": null, "share": 50}, "added_cations_1e14_per_cm2": {"Ca": 7.26}, "method": "Learned potentials made this structure. NEP89 quenched the two films, and PET-MAD relaxed them, and then, with every mass set to 25 u, melted the middle of the stack at 5000 K, held it at 3200 K for 4.5 ps, cooled it to 1400 K in 9 ps and then to 100 K, and relaxed it. r²SCAN at 500 eV (PAW, Γ point, dipole correction) then relaxed it for up to 12 steps, towards 0.12 eV/Å. Atoms tagged 0 stayed where the potentials put them, and those tagged 2 moved as one body. The undoped stacks' and crystalline oxides' values were calculated beforehand in the DFT code, with the same PAW files. A threshold shift is the vacuum step of a blank, which is the same stack with a layer of HfO₂, less this stack's.", "check_against_measurements": "This method missed its check: for six elements, differences between mean shifts were 0.32 V off, where 0.25 was allowed and predicting no change gives 0.44. That supports a large change's direction, and not its size. The other quantities are unchecked. No measured shift was compared for Ca.", "limits": "There is no silicon channel, gate metal or fixed charge, and the layer was put at the interface by hand. The potentials have no explicit long-range electrostatics. PET-MAD's energies favour large dipoles more than r²SCAN's do, so it probably exaggerates differences between layers. The slab's free faces can set its gap. The melt's height is fixed by an assumed volume for each oxide, which the added thickness mostly repeats.", "note": "This is one small glass. Its step scatters from glass to glass by 0.6 to 1.2 V, depending on the layer, so only the mean of many is a prediction. A state's shares are as the DFT code divides it among the atoms, and another division would give other shares.", "zero_of_the_shifts": "The blank only adds HfO₂ to HfO₂, which should shift nothing, yet its vacuum step lies 0.26 ± 0.05 V from that of the stack with no layer, for an unknown cause. So the zero of these shifts is unsure by about that much, and those from the blank were mostly more negative than the measured ones.", "threshold_shift_of_all_cells_V": {"mean": -0.842, "standard_error": 0.079, "cells": 128, "mean_from_the_stack_with_no_layer": -0.578}, "r2SCAN": {"vacuum_step_hafnia_less_silica_eV": -0.877, "slab_gap_eV": 4.27, "highest_filled_state_shares": {"O": 0.94, "Si": 0.0, "Hf": 0.04, "Ca": 0.02}, "lowest_empty_state_shares": {"O": 0.4, "Si": 0.0, "Hf": 0.6, "Ca": 0.0}, "threshold_shift_V": -0.551, "largest_force_left_eV_per_angstrom": 0.489, "dopants": {"Ca": {"effective_coordination_number": 4.83, "oxygen_bond_angstrom": 2.335, "share_of_its_oxygens_on_Si": 0.46, "share_of_its_oxygens_on_Hf": 0.61}}, "Si_O_Si_bridges": 43, "oxygens_on_one_Si": 10, "O_O_bonds": 0}, "structure_from_the_learned_potentials": {"cell_angstrom": [10.5, 10.5, 29.0], "elements": "O Si Si Si O O O Si O O O Si Si O Si O Si Si Si O Si O O Si O O O Si Si O O O O O Si O O Si O O Si O O O O Si O O Si O O O O Si O Si O O O Si Si O O Si O O O O O O O O O O O O O O O Hf O O O Hf O O O Hf O O Hf O Hf O O O O Hf O O O Hf O O Hf O O Hf Hf Hf O O O Hf O Hf O O O O O Hf Hf Hf Hf O O O Hf Hf O O Hf O O O Hf Hf Hf O Hf O O O Ca O O Ca Ca O O Ca Ca Ca Ca O O Ca O O", "tags": "0011110000011011100100011010011000111010011111001101010011111000110111101221211111121212122121112112222112212112212122121212211112221222112122211111111111111111", "positions_angstrom": [[3.377, 3.662, 6.084], [4.443, 4.417, 7.068], [7.049, 6.47, 9.254], [6.448, 10.248, 14.891], [6.964, 7.514, 12.251], [0.891, 9.341, 12.246], [4.053, 10.207, 8.532], [3.452, 9.07, 7.529], [10.32, 10.194, 5.897], [0.429, 7.787, 7.18], [9.6, 4.135, 7.395], [5.556, 8.361, 12.37], [4.763, 10.329, 10.019], [0.727, 4.237, 5.44], [3.031, 4.778, 15.371], [5.298, 3.391, 10.898], [0.703, 7.932, 11.59], [1.226, 7.245, 8.529], [0.24, 4.218, 8.514], [4.477, 4.909, 16.16], [5.361, 7.169, 7.012], [0.87, 9.965, 8.352], [9.397, 2.346, 5.406], [8.242, 8.067, 11.409], [0.855, 1.14, 10.228], [4.699, 8.564, 6.625], [8.358, 1.765, 10.89], [9.644, 3.925, 5.808], [10.428, 0.563, 9.027], [1.761, 6.799, 12.146], [8.996, 10.368, 9.36], [4.219, 6.012, 6.945], [7.773, 5.666, 8.039], [6.551, 6.678, 6.02], [2.239, 1.501, 11.059], [6.392, 4.755, 13.008], [10.182, 3.646, 9.911], [0.819, 9.331, 6.852], [8.037, 0.003, 14.871], [2.749, 7.837, 8.367], [1.814, 3.294, 6.286], [8.142, 7.465, 9.919], [1.981, 1.645, 12.622], [5.814, 9.303, 13.652], [5.462, 1.033, 14.951], [3.251, 6.238, 12.432], [6.019, 4.172, 6.675], [0.948, 5.666, 8.625], [7.846, 0.332, 10.393], [6.299, 0.431, 9.878], [9.992, 1.498, 7.774], [9.613, 7.456, 12.047], [1.41, 1.772, 5.876], [3.922, 3.95, 10.22], [2.364, 9.515, 6.401], [7.235, 5.285, 6.53], [4.389, 7.32, 12.762], [2.624, 3.031, 10.55], [0.703, 7.803, 9.969], [9.139, 3.171, 11.088], [6.386, 4.499, 11.448], [4.112, 3.984, 8.592], [5.928, 7.349, 8.54], [10.37, 1.303, 6.192], [6.151, 5.718, 10.363], [9.798, 3.288, 12.516], [1.483, 3.366, 7.884], [8.051, 9.684, 11.556], [5.074, 9.031, 10.976], [7.962, 4.28, 11.012], [3.547, 5.295, 11.13], [8.346, 4.826, 5.413], [9.863, 1.812, 17.584], [3.319, 5.285, 21.776], [10.317, 0.034, 21.773], [8.498, 1.252, 19.95], [6.817, 7.812, 21.586], [0.316, 4.226, 18.665], [3.134, 5.37, 13.811], [3.516, 8.095, 19.46], [2.925, 9.672, 18.457], [1.581, 1.673, 19.865], [3.889, 1.796, 17.518], [10.318, 3.811, 23.162], [8.328, 9.003, 19.064], [8.566, 2.517, 23.533], [5.146, 3.733, 19.687], [1.568, 1.148, 22.056], [1.559, 7.016, 19.841], [5.067, 7.77, 23.541], [3.319, 3.81, 23.158], [8.56, 6.551, 19.905], [5.07, 1.147, 22.056], [6.691, 4.044, 17.778], [0.251, 9.473, 18.224], [5.32, 9.025, 18.97], [3.316, 2.558, 21.572], [10.21, 6.468, 15.608], [5.035, 1.218, 19.946], [1.572, 4.957, 23.592], [3.318, 0.032, 21.77], [8.568, 6.403, 22.073], [1.567, 2.517, 23.526], [5.088, 6.576, 19.959], [1.626, 5.651, 18.27], [8.568, 10.214, 23.59], [10.319, 5.287, 21.78], [6.84, 7.81, 19.464], [10.317, 9.067, 23.168], [1.557, 9.678, 16.671], [3.469, 6.785, 17.994], [5.068, 2.516, 23.528], [10.31, 2.562, 21.575], [8.501, 5.14, 18.194], [5.068, 4.956, 23.591], [10.095, 8.058, 19.383], [10.309, 7.814, 21.587], [8.565, 7.771, 23.548], [8.437, 6.952, 14.935], [6.817, 2.56, 21.573], [6.763, 6.542, 17.855], [8.567, 1.15, 22.058], [6.787, 2.447, 19.36], [5.07, 6.399, 22.069], [6.819, 3.809, 23.161], [0.961, 0.649, 15.517], [10.224, 6.708, 17.844], [2.519, 3.271, 15.085], [4.747, 10.447, 17.488], [3.318, 9.065, 23.165], [6.82, 5.285, 21.778], [1.569, 10.212, 23.587], [10.16, 2.42, 19.396], [5.067, 10.212, 23.587], [1.565, 7.771, 23.54], [8.57, 4.958, 23.594], [4.966, 5.204, 18.338], [3.452, 2.42, 19.393], [6.818, 9.065, 23.167], [9.243, 4.723, 16.429], [1.568, 6.4, 22.07], [6.819, 0.032, 21.773], [3.316, 7.81, 21.584], [8.464, 3.708, 19.544], [1.39, 3.866, 12.877], [0.636, 8.33, 15.522], [1.808, 5.499, 16.238], [5.775, 2.846, 16.115], [8.623, 5.348, 13.217], [0.157, 5.276, 14.154], [3.042, 4.288, 18.606], [8.512, 0.071, 17.401], [0.318, 3.027, 16.056], [10.14, 9.993, 13.976], [3.094, 1.093, 14.534], [6.539, 1.238, 17.722], [3.621, 0.66, 10.809], [6.381, 7.153, 15.602], [3.456, 9.883, 16.006], [6.173, 9.347, 16.269]]}, "structure_after_r2SCAN": {"cell_angstrom": [10.5, 10.5, 29.0], "elements": "O Si Si Si O O O Si O O O Si Si O Si O Si Si Si O Si O O Si O O O Si Si O O O O O Si O O Si O O Si O O O O Si O O Si O O O O Si O Si O O O Si Si O O Si O O O O O O O O O O O O O O O Hf O O O Hf O O O Hf O O Hf O Hf O O O O Hf O O O Hf O O Hf O O Hf Hf Hf O O O Hf O Hf O O O O O Hf Hf Hf Hf O O O Hf Hf O O Hf O O O Hf Hf Hf O Hf O O O Ca O O Ca Ca O O Ca Ca Ca Ca O O Ca O O", "tags": "0011110000011011100100011010011000111010011111001101010011111000110111101221211111121212122121112112222112212112212122121212211112221222112122211111111111111111", "positions_angstrom": [[3.377, 3.662, 6.084], [4.443, 4.417, 7.068], [7.076, 6.497, 9.26], [6.449, 10.57, 14.531], [6.956, 7.581, 12.196], [0.88, 9.726, 11.802], [4.053, 10.207, 8.532], [3.452, 9.07, 7.529], [10.32, 10.194, 5.897], [0.429, 7.787, 7.18], [9.6, 4.135, 7.395], [5.569, 8.456, 12.23], [4.75, 10.423, 9.973], [0.727, 4.237, 5.44], [2.86, 4.938, 14.982], [5.212, 3.495, 10.96], [0.688, 8.219, 11.44], [1.226, 7.245, 8.529], [0.24, 4.218, 8.514], [4.308, 5.002, 15.728], [5.361, 7.169, 7.012], [0.87, 9.965, 8.352], [9.397, 2.346, 5.406], [8.251, 8.161, 11.398], [0.86, 1.308, 10.108], [4.699, 8.564, 6.625], [8.321, 1.826, 10.696], [9.644, 3.925, 5.808], [10.428, 0.563, 9.027], [1.874, 7.25, 12.002], [9.001, 10.346, 9.332], [4.219, 6.012, 6.945], [7.773, 5.666, 8.039], [6.551, 6.678, 6.02], [2.214, 1.562, 11.013], [6.239, 4.679, 13.118], [10.151, 3.762, 9.972], [0.819, 9.331, 6.852], [8.027, 0.36, 14.431], [2.749, 7.837, 8.367], [1.814, 3.294, 6.286], [8.163, 7.494, 9.922], [1.856, 1.677, 12.552], [5.797, 9.449, 13.461], [5.467, 1.347, 14.443], [3.235, 6.448, 12.189], [6.019, 4.172, 6.675], [0.948, 5.666, 8.625], [7.802, 0.373, 10.278], [6.265, 0.528, 9.767], [9.992, 1.498, 7.774], [9.676, 7.799, 12.039], [1.41, 1.772, 5.876], [3.88, 4.057, 10.197], [2.364, 9.515, 6.401], [7.235, 5.285, 6.53], [4.462, 7.372, 12.674], [2.592, 3.151, 10.604], [0.589, 7.828, 9.876], [9.126, 3.151, 11.12], [6.35, 4.526, 11.53], [4.112, 3.984, 8.592], [5.928, 7.349, 8.54], [10.37, 1.303, 6.192], [6.236, 5.719, 10.404], [9.781, 2.977, 12.566], [1.483, 3.366, 7.884], [7.915, 9.77, 11.47], [5.039, 9.083, 10.848], [7.953, 4.256, 11.274], [3.489, 5.528, 10.854], [8.346, 4.826, 5.413], [9.633, 1.868, 17.104], [3.075, 5.367, 21.233], [10.074, 0.116, 21.23], [8.257, 1.385, 19.415], [6.574, 7.894, 21.043], [0.043, 4.31, 17.934], [3.033, 5.441, 13.427], [3.31, 8.208, 18.954], [2.71, 9.828, 18.082], [1.326, 1.805, 19.334], [3.548, 1.875, 17.007], [10.075, 3.893, 22.619], [8.127, 9.095, 18.601], [8.323, 2.599, 22.99], [4.887, 3.833, 19.16], [1.325, 1.23, 21.513], [1.306, 7.086, 19.319], [4.824, 7.852, 22.999], [3.075, 3.892, 22.616], [8.355, 6.617, 19.338], [4.826, 1.229, 21.513], [6.477, 4.205, 17.285], [0.068, 9.498, 17.68], [5.123, 9.113, 18.512], [3.073, 2.64, 21.03], [10.222, 6.863, 15.047], [4.79, 1.291, 19.342], [1.328, 5.039, 23.05], [3.075, 0.114, 21.227], [8.325, 6.485, 21.53], [1.324, 2.599, 22.984], [4.882, 6.661, 19.428], [1.408, 5.769, 17.752], [8.325, 10.296, 23.047], [10.076, 5.369, 21.238], [6.641, 7.877, 18.935], [10.074, 9.149, 22.626], [1.509, 9.866, 16.256], [3.239, 6.914, 17.485], [4.825, 2.598, 22.985], [10.067, 2.644, 21.032], [8.326, 5.235, 17.548], [4.825, 5.038, 23.049], [9.872, 8.126, 18.848], [10.066, 7.896, 21.044], [8.322, 7.853, 23.005], [8.34, 7.126, 14.687], [6.573, 2.642, 21.03], [6.546, 6.685, 17.291], [8.324, 1.232, 21.516], [6.572, 2.635, 18.83], [4.827, 6.481, 21.527], [6.576, 3.891, 22.618], [0.98, 0.926, 15.241], [10.001, 6.786, 17.23], [2.258, 3.48, 14.726], [4.672, 10.678, 17.181], [3.075, 9.147, 22.622], [6.577, 5.367, 21.235], [1.326, 10.294, 23.044], [9.913, 2.547, 18.874], [4.824, 10.294, 23.045], [1.322, 7.853, 22.997], [8.327, 5.04, 23.051], [4.75, 5.309, 17.815], [3.19, 2.534, 18.847], [6.575, 9.147, 22.625], [8.847, 4.644, 15.715], [1.325, 6.482, 21.527], [6.576, 0.114, 21.23], [3.072, 7.892, 21.042], [8.263, 3.868, 18.983], [1.302, 3.983, 12.583], [0.632, 8.623, 14.942], [1.648, 5.768, 15.739], [6.063, 3.289, 15.29], [8.484, 5.021, 13.537], [0.078, 5.579, 13.614], [2.785, 4.4, 18.076], [8.316, 0.161, 16.961], [0.165, 3.136, 15.718], [10.264, 10.817, 13.41], [3.133, 1.401, 14.438], [6.356, 1.494, 17.196], [3.632, 0.792, 10.752], [6.254, 7.531, 15.148], [3.455, 9.995, 15.658], [6.217, 9.704, 15.941]]}, "run_times": ["melt and quench of 2 cells with the learned potential PET-MAD, 64 runs (160 atoms): 2,224 to 5,007 s each on 4 vCPUs (AMD EPYC, Intel Xeon).", "r²SCAN relaxation, 128 runs (160 atoms): 94 to 841 s each on 16 vCPUs (AMD EPYC, Intel Xeon).", "HSE06 single point, 4 runs (160 atoms): 440 to 697 s each on 16 vCPUs (AMD EPYC, Intel Xeon)."]}